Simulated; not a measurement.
{"formula": "Cu3Au12Zn", "space_group": "P4/mmm", "property": "Bader charges", "method": {"name": "r²SCAN, with Bader's analysis of the density", "program": "our DFT code", "known_error": "In our tests on over 100 crystals, our DFT code's and VASP's mean charges of an element differed by 0.01 e in the median, and by about 0.3 e at most, in perchlorates, where our DFT code's match a calculation with all the electrons."}, "notes": ["Sites are numbered by element in the order of the structure's list, and are given only where an element's atoms differ by 0.05 e or more.", "A Bader charge is not an oxidation state: in a salt it's usually smaller, and in an alloy it also counts how the atoms share the space.", "Our own script averages the atoms' charges, and gives any maximum of the density on a bond between two like atoms of a non-metal or metalloid to those atoms.", "Electrons between the atoms, as in an electride, count as an atom's unless the density has a maximum there.", "The values leave out spin–orbit coupling."], "values": {"mean_charges_e": {"Cu": 0.42, "Au": -0.16, "Zn": 0.71}, "charges_of_unlike_sites_e": {"Au1": -0.14, "Au2": -0.23, "Au3": -0.14, "Au4": -0.14, "Au5": -0.18}, "mean_basin_volumes_Å3": {"Cu": 11.5, "Au": 17.8, "Zn": 11.4}}, "structure": {"cell": {"a": 4.03, "c": 16}, "sites": [["Cu", "1a", 0, 0, 0], ["Cu", "2g", 0, 0, 0.2475], ["Au", "1c", 0.5, 0.5, 0], ["Au", "1d", 0.5, 0.5, 0.5], ["Au", "2h", 0.5, 0.5, 0.2485], ["Au", "4i", 0, 0.5, 0.1241], ["Au", "4i", 0, 0.5, 0.373], ["Zn", "1b", 0, 0, 0.5]], "relaxed_in": "r²SCAN", "starting_structure": "a calculated one from the Alexandria database"}, "ground_state": {"method": "r²SCAN", "program": "our DFT code", "energy_above_hull_meV_per_atom": 16, "magnetic_order": "none"}, "run_times": {"this_property": ["Our DFT code, r²SCAN single point with Bader charges (16 atoms, 864 k-points): 56 s on 16 vCPUs (Intel Xeon)."]}}